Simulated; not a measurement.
{"formula": "LaPt4Ge12", "space_group": "Im-3", "property": "optical response and colour of a metal", "method": {"name": "r²SCAN", "program": "dft", "known_error": "In our tests on 21 metals, its reflectance near 633 nm missed the measured one by 4 percentage points in the median, but by 19 to 28 in copper, TiN and AuAl₂, and in an earlier test by 38 in VN."}, "notes": ["The spectrum is that of independent particles, without local fields or spin–orbit coupling. The free electrons' damping isn't calculated, but taken as 0.1 eV. The transitions between bands are smeared by 0.1 eV, and their lifetimes, which would smooth peaks and dips, are left out.", "A reflectance is a flat surface's at normal incidence, and the colour is that of its mirror reflection in daylight. They and ε are means over polarisations. The film is free-standing and has that mean ε, and the sunlight is AM1.5G. The sphere is far smaller than the wavelength, and a value for a range is a mean over photon energy. The dip is the lowest clear local minimum from 390 to 750 nm, and its place is only rough.", "r²SCAN misplaces the f levels of La, so the transitions from or to them are unreliable.", "The lowest plasmon is taken as the first energy at which ε₁ rises through zero with an ε₂ under 2, or under 5 if that zero is sharp. The strongest peak of energy loss can lie far higher. Over 8 eV ε₁ often grazes zero, so the plasmon can be many eV wide, and another zero could have counted. Its energy hasn't been tested against measurement."], "structure": {"cell": {"a": 8.659}, "sites": [["La", "2a", 0, 0, 0], ["Pt", "8c", 0.25, 0.25, 0.25], ["Ge", "24g", 0, 0.1508, 0.3554]], "relaxed_in": "r²SCAN", "starting_structure": "a calculated one from the Materials Project"}, "values": {"unscreened_plasma_energy_of_free_electrons_eV": 3.57, "lowest_plasmon_eV": 17.47, "interband_onset_eV": null, "reflectance_percent": {"450 nm": 53, "550 nm": 48, "633 nm": 45, "650 nm": 44}, "permittivity_at_633_nm": {"ε1": 6.2, "ε2": 16}, "dip_in_reflectance": {"wavelength_nm": 690, "reflectance_percent": 43}, "interband_ε2": {"0.5 eV": 105, "0.75 eV": 75, "1 eV": 51, "1.25 eV": 23, "1.5 eV": 12, "2 eV": 16, "3 eV": 22, "5 eV": 8.9}, "colour_CIELAB": {"L*": 75, "a*": 0, "b*": -5, "C*": 5}, "sunlight_absorbed_by_an_opaque_piece_percent": 40, "daylight_through_a_10_nm_film_percent": 24, "absorption_of_a_small_sphere_in_water_um2_per_um3": {"400 to 700 nm": 11, "700 to 1350 nm": 6.9}, "mean_interband_ε2_from_800_to_2500_nm": 49}, "ground_state": {"method": "r²SCAN", "program": "dft", "energy_above_hull_meV_per_atom": 10, "magnetic_order": "none"}, "notes_on_the_results": {"notes": ["The mean ε₁ first rises through zero at 1.68 eV, but with an ε₂ of 12 that is too damped to count as a plasmon. The lowest zero that is sharp, or has little loss, is the plasmon at 17.47 eV.", "Up to 8 eV, the mean ε₂ of the transitions between bands has a local peak of 22 at 2.9 eV. It is already over 1 at 0.3 eV, the lowest energy that is looked at, so no onset is given. A clear window, in which it stays under 1 just above the plasmon, is looked for only where the plasmon lies under 5 eV.", "Between 0.5 and 5 eV, a small sphere of it in water absorbs with its most prominent peak at 1.62 eV, where its cross-section for each volume is 15 μm² per μm³ and ε is −2.8 + 11i. By 5 eV that cross-section has risen further, to 60. The sphere's plasmon needs ε₁ near −3.5 and a small ε₂."]}, "run_times": {"this_property": ["r²SCAN single point with independent-particle optics (17 atoms, 6×6×6 k-mesh, 126 empty bands): 28 min on 4 vCPUs (AMD EPYC)."]}}